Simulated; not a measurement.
{"formula": "Ca2La", "space_group": "Cmcm", "property": "a calculation that gave no result", "of": {"calculation": "magnetocrystalline anisotropy", "settings": {"functional": "r2SCAN", "self-consistent": false}}, "method": {"name": "magnetocrystalline anisotropy, for the crystal as relaxed in r²SCAN", "program": "dft"}, "notes": ["The remaining notes are on the crystal's structure and ground state.", "r²SCAN can give a metal moments that are too large, or that the real one lacks, and can choose the wrong order."], "structure": {"cell": {"a": 3.821, "b": 20.691, "c": 6.266}, "sites": [["Ca", "4c", 0, 0.0563, 0.25], ["Ca", "4c", 0, 0.3867, 0.25], ["La", "4c", 0, 0.7245, 0.25]], "relaxed_in": "r²SCAN", "starting_structure": "a calculated one from the Alexandria database"}, "ground_state": {"method": "r²SCAN", "program": "dft", "energy_above_hull_meV_per_atom": 16, "magnetic_order": "ferromagnetic"}, "notes_on_the_results": {"notes": ["The anisotropy is not settled, since the spins' response to spin–orbit coupling could not be solved."]}, "run_times": {"this_calculation": ["r²SCAN single point with force-theorem magnetic anisotropy, stopped by an error (6 atoms, 200 k-points, spin-polarised): 44 s on 16 vCPUs (AMD EPYC)."]}}